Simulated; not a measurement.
{"formula": "Y3In3TiS8", "space_group": "R-3m", "property": "relaxed structure and formation energy", "method": {"name": "r²SCAN+rVV10", "program": "dft", "known_error": "On compounds with a large volume per atom in our tests, it missed measured formation enthalpies by 0.06 eV per atom and volumes by 1.7% on average. Its competing phases and elements may have used any of our builds. Put on one zero, their energies agreed within 0.13 meV per atom in nine of ten, but about one magnetic run in fifty ended in another state."}, "notes": ["A learned potential took the relaxation's first steps, and DFT finished it. No distortion of lower symmetry was looked for, except any that an order of spins or orbitals brings, so the crystal may be unstable against one.", "The hull is built from a list of measured and predicted phases of these elements, in the same method. Most of those were relaxed by a learned potential and then loosely by DFT, which in a few left the potential's cell as it was.", "In our tests the cohesive energies of 22 transition metals missed by 0.4 eV per atom on average, and a compound carries its elements' errors in proportion.", "A label such as S1 counts that element's sites, in the structure's order.", "Our list of phases has no other structure of this formula, so none was compared."], "caution": "Some of these results are doubtful; see the notes after them.", "structure": {"cell": {"a": 7.699, "c": 22.014}, "sites": [["Y", "9d", 0.5, 0, 0.5], ["In", "9e", 0.5, 0, 0], ["Ti", "3b", 0, 0, 0.5], ["S", "6c", 0, 0, 0.2359], ["S", "18h", 0.1523, 0.8477, 0.5656]], "relaxed_in": "r²SCAN+rVV10", "before_relaxation": {"source": "a calculated one from the Alexandria database", "space_group": "R-3m", "cell": {"a": 7.762, "c": 22.327}, "sites": [["Y", "9d", 0.5, 0, 0.5], ["In", "9e", 0.5, 0, 0], ["Ti", "3b", 0, 0, 0.5], ["S", "6c", 0, 0, 0.2352], ["S", "18h", 0.152, 0.848, 0.5647]]}}, "values": {"formation_energy_eV_per_atom": -1.581, "energy_above_hull_meV_per_atom": 99, "cohesive_energy_eV_per_atom": 4.95, "band_gap_eV": 0.0, "states_at_fermi_level_per_eV_per_atom": 0.02, "unenhanced_sommerfeld_coefficient_mJ_per_K2_per_mol_of_atoms": 0.05, "density_g_per_cm3": 4.04, "volume_Å3_per_atom": 25.11, "magnetic_order": "none", "dimensions_of_bonding": 3, "is_polar": false, "nearest_neighbours_Å": {"Ti–S": 2.49, "Y–S": 2.7, "In–S": 3.08}, "neighbours": {"Y": "6 S (2 at 2.70 and 4 at 2.74 Å) [YS₆ octahedron, angles 80 to 100°]", "In": "6 S (4 at 3.08 and 2 at 3.09 Å)", "Ti": "6 S at 2.49 Å [TiS₆ octahedron]", "S1": "3 Y at 2.70 Å and 3 In at 3.09 Å", "S2": "1 Ti at 2.49 Å, 2 Y at 2.74 Å and 2 In at 3.08 Å"}, "shortest_distances_of_other_pairs_Å": {"Y–Y": 3.85, "Y–Ti": 3.85, "In–In": 3.85}, "lowest_mixture_of_other_formulas": [{"formula": "Y2S3", "space_group": "Pnma", "share_of_atoms": 0.5, "formation_energy_eV_per_atom": -2.427, "structure_is_from": "the Materials Project"}, {"formula": "InS", "space_group": "Pnnm", "share_of_atoms": 0.267, "formation_energy_eV_per_atom": -0.706, "structure_is_from": "the Materials Project"}, {"formula": "Ti2S3", "space_group": "Cc", "share_of_atoms": 0.167, "formation_energy_eV_per_atom": -1.67, "structure_is_by_analogy": true}, {"formula": "In", "share_of_atoms": 0.067}], "energy_above_that_mixture_meV_per_atom": 99}, "notes_on_the_results": {"notes": ["The states at the Fermi level are averaged over about 0.1 eV. Its bands overlap so little that this average may be what gives it most of them, so they and the Sommerfeld coefficient are only rough.", "Through its 6 S, Y shares edges with 4 Y, 4 In and 2 Ti, and corners with 6 In. Through its 6 S, In shares edges with 4 Y, 4 In and 2 Ti, and corners with 6 Y. Through its 6 S, Ti shares edges with 6 Y and 6 In.", "The formation energy is relative to hcp Y (ferromagnetic in r²SCAN+rVV10, unlike the real metal; the moments lower that metal by about 40 meV per Y atom), fcc In, ω-Ti (lower in r²SCAN+rVV10 than its usual form) and orthorhombic S₈.", "The Y₂S₃ in the mixture lies 10 meV per atom below a measured form, which is in space group P2_1/m (COD 4030479).", "No lower state came from starting with parallel or opposed spins.", "Any gap is under 0.05 eV, as the valence and conduction bands touch or nearly do. They are at most 0.02 eV apart.", "Its bands, in r²SCAN+rVV10, touch or overlap only slightly, and that functional can close a real gap."]}, "run_times": {"relaxation_and_ground_state": ["The learned potential PET-MAD, first guess at the structure, which DFT may not use (15 atoms): 17 s on 4 vCPUs (AMD EPYC).", "r²SCAN+rVV10 single point, 4 runs (15 atoms): from 10 s (98 k-points, light settings) to 19 s (25 k-points, spin-polarised) on 4 vCPUs, summing to 54 s.", "r²SCAN+rVV10 single point, 6 runs (spin-polarised, light settings): from 6 s (15 atoms, 108 k-points) to 26 s (30 atoms, 54 k-points) on 16 vCPUs (AMD EPYC), summing to 88 s.", "r²SCAN+rVV10 relaxation, 3 runs (15 atoms): from 8 s (100 k-points, 3 steps) to 11 s (245 k-points, 2 steps) on 16 vCPUs (AMD EPYC), summing to 29 s.", "r²SCAN+rVV10 single point with band energies, 4 runs (15 atoms, 4×4×4 k-mesh): from 6 s (bands at 22 k-points) to 24 s (bands at 251 k-points) on 16 vCPUs (AMD EPYC), summing to 49 s.", "Together these used 49 vCPU-minutes."]}}